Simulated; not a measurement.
{"formula": "Rb3HSe", "space_group": "Pm-3m", "property": "refractive index and optical absorption", "method": {"name": "r²SCAN+rVV10 by independent particles, moved to HSE06's gap, without excitons, local fields, phonons or spin–orbit coupling", "program": "dft", "known_error": "In our tests on 54 crystals with direct gaps over 1.2 eV, it missed the refractive index measured below the gap by 3% on average, while Abbe numbers were about a quarter too high, and absorption near the edge was often only half the measured."}, "notes": ["The onsets share the error of HSE06's gap. In our tests on 150 semiconductors to which it gave 1 to 4 eV, HSE06 missed the measured gap by 0.3 eV on average, and was up to about 1 eV too narrow in ionic ones.", "The remaining notes are on the crystal's structure and ground state.", "The gap in r²SCAN+rVV10 is typically 20 to 30% too narrow, by our tests."], "caution": "Some of these results are doubtful; see the notes after them.", "values": {"refractive_index_at_long_wavelengths": 1.88, "electronic_permittivity": 3.55, "refractive_index_at_589_nm": 1.97, "abbe_number": 13, "onset_of_direct_absorption_at_1_per_μm_eV": 3.43, "onset_above_band_gap_eV": 0.02, "onset_of_direct_absorption_at_10_per_μm_eV": 4.05, "direct_absorption_at_589_nm_per_μm": 0, "efficiency_of_an_ideal_solar_cell_0.5_μm_thick_by_direct_absorption_percent": 1.5}, "structure": {"cell": {"a": 5.356}, "sites": [["Rb", "3c", 0, 0.5, 0.5], ["H", "1b", 0.5, 0.5, 0.5], ["Se", "1a", 0, 0, 0]], "relaxed_in": "r²SCAN+rVV10", "starting_structure": "a calculated one from the Alexandria database"}, "ground_state": {"method": "r²SCAN+rVV10", "program": "dft", "energy_above_hull_meV_per_atom": 26, "magnetic_order": "none"}, "notes_on_the_results": {"notes": ["Every transition is moved up by 0.38 eV, which makes the least direct gap 3.41 eV, as in HSE06. That is also its band gap.", "The transition across r²SCAN+rVV10's least direct gap, at Γ, is allowed: its Kane energy 2|p|²/m is 5.60 eV, as a mean over polarisations. That is summed over the 3 transitions within about 0.03 eV of the lowest.", "Up to 10 eV, the mean ε₂, smoothed by 0.1 eV, has peaks of 6.3 at 5.0 eV, 4.6 at 6.2 eV and 3.4 at 8.1 eV.", "Spin–orbit coupling, which is left out, narrows the band gap by 0.10 eV, and may move the onsets by as much."]}, "run_times": {"this_property": ["HSE06 single point (5 atoms, 32 k-points): 6 s on 16 vCPUs (Intel Xeon).", "r²SCAN+rVV10 single point with independent-particle optics (5 atoms, 108 k-points, 50 bands, k·p interpolation between the k-points): 14 s on 4 vCPUs (Intel Xeon).", "r²SCAN+rVV10 single point with independent-particle optics (5 atoms, 108 k-points, 1 k-point for the optics, 12 empty bands): 9 s on 4 vCPUs (Intel Xeon).", "Together these used 3.1 vCPU-minutes."]}}